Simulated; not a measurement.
{"formula": "MgTeCl6", "space_group": "C2/m", "property": "band gap", "method": {"name": "HSE06, without phonons or spin–orbit coupling, but for the values that name the coupling", "program": "dft", "known_error": "In our tests on 150 semiconductors to which it gave 1 to 4 eV, HSE06 missed the measured gap by 0.3 eV on average, and was up to about 1 eV too narrow in ionic ones."}, "notes": ["HSE06's band edges were sought on its k-mesh, at points where the ground state's bands lie at or near their edges, and where its own levels pointed to a narrower gap. So a place that symmetry doesn't fix is usually taken from those bands, and is only rough.", "The change that spin–orbit coupling makes to the gap is from HSE06 made self-consistent with it.", "In our tests on 16 gaps under 4 eV, HSE06 with the coupling was 0.2 eV narrower than measured on average, and it can be 1 eV narrower in an ionic crystal.", "Coordinates of k are in the reciprocal axes of the conventional cell."], "structure": {"cell": {"a": 6.277, "b": 10.897, "c": 6.277, "beta": 108.41}, "sites": [["Mg", "2a", 0, 0, 0], ["Te", "2d", 0, 0.5, 0.5], ["Cl", "4i", 0.2526, 0, 0.7482], ["Cl", "8j", 0.2419, 0.159, 0.2422]], "relaxed_in": "r²SCAN+rVV10", "starting_structure": "a calculated one from the Alexandria database"}, "values": {"band_gap_eV": 3.23, "gap_type": "indirect", "valence_top_at": "near k = (0.25, 0, 0.26)", "conduction_bottom_at": "zone-boundary point k = (0.5, 0.5, −0.5)", "least_direct_gap_eV": 3.69, "least_direct_gap_at": "zone-boundary point k = (0, 0, 0.5)", "band_gap_with_spin_orbit_eV": 3.1, "least_direct_gap_with_spin_orbit_eV": 3.36}, "ground_state": {"method": "r²SCAN+rVV10", "program": "dft", "energy_above_hull_meV_per_atom": 79, "band_gap_eV": 2.71, "band_gap_with_spin_orbit_eV": 2.59, "magnetic_order": "none"}, "run_times": {"this_property": ["HSE06 single point with band energies, 2 runs (8 atoms): 11 s (3×3×3 k-mesh, bands at 4 k-points) and 21 s (45 k-points, bands at 7 k-points) on 16 vCPUs (Intel Xeon).", "HSE06+SOC single point with band energies (8 atoms, 3×3×3 k-mesh, bands at 4 k-points): 62 s on 16 vCPUs (Intel Xeon).", "Together these used 25 vCPU-minutes."]}}